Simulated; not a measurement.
{"formula": "AgCuF6", "space_group": "R-3", "property": "relaxed structure and formation energy", "method": {"name": "r²SCAN", "program": "dft", "known_error": "On oxides and halides in our tests, it missed measured formation enthalpies by 0.07 eV per atom and volumes by 1% on average. Its competing phases and elements may have used any of our builds. Put on one zero, their energies agreed within 0.13 meV per atom in nine of ten, but about one magnetic run in fifty ended in another state."}, "notes": ["The hull is built from a list of measured and predicted phases of these elements, in the same method. Most of those were relaxed by a learned potential and then loosely by DFT, which in a few left the potential's cell as it was.", "In our tests the cohesive energies of 22 transition metals missed by 0.4 eV per atom on average, and a compound carries its elements' errors in proportion.", "The formation energy is relative to fcc Ag, fcc Cu and F₂ molecules.", "Our list of phases has no other structure of this formula, so none was compared.", "r²SCAN can choose the wrong magnetic order, or give one to a crystal that really has none."], "caution": "Some of these results are doubtful; see the notes after them.", "values": {"formation_energy_eV_per_atom": -1.411, "energy_above_hull_meV_per_atom": 1, "cohesive_energy_eV_per_atom": 2.92, "band_gap_eV": 1.02, "gap_is_direct": false, "least_direct_gap_eV": 1.35, "density_g_per_cm3": 4.75, "volume_Å3_per_atom": 12.47, "magnetic_order": "ferrimagnetic", "kind_of_order_is_decided_in_this_method": true, "net_moment_μB_per_formula_unit": 0.0, "dimensions_of_bonding": 3, "is_polar": false, "nearest_neighbours_Å": {"Cu–F": 1.88, "Ag–F": 2.06}, "neighbours": {"Ag": "6 F at 2.06 Å [AgF₆ octahedron]", "Cu": "6 F at 1.88 Å [CuF₆ octahedron]", "F": "1 Cu at 1.88 Å and 1 Ag at 2.06 Å (Cu–F–Ag 139°)"}, "shortest_distances_of_other_pairs_Å": {"Ag–Cu": 3.69}, "lowest_mixture_of_other_formulas": [{"formula": "AgF3", "space_group": "R-3c", "share_of_atoms": 0.5, "formation_energy_eV_per_atom": -1.162, "structure_is_from": "our own calculations"}, {"formula": "CuF3", "space_group": "R-3c", "share_of_atoms": 0.5, "formation_energy_eV_per_atom": -1.662, "structure_is_from": "our own calculations"}], "energy_above_that_mixture_meV_per_atom": 1}, "structure": {"cell": {"a": 5.025, "c": 13.686}, "sites": [["Ag", "3a", 0, 0, 0], ["Cu", "3b", 0, 0, 0.5], ["F", "18f", 0.018, 0.3738, 0.246]], "relaxed_in": "r²SCAN", "before_relaxation": {"source": "a calculated one from the Open Quantum Materials Database", "space_group": "P-1", "cell": {"a": 4.7, "b": 4.707, "c": 5.271, "alpha": 64.81, "beta": 64.18, "gamma": 60.43}, "sites": [["Ag", "1a", 0, 0, 0], ["Cu", "1h", 0.5, 0.5, 0.5], ["F", "2i", 0.093, 0.439, 0.7392], ["F", "2i", 0.2653, 0.9089, 0.2616], ["F", "2i", 0.4421, 0.7362, 0.7402]]}}, "notes_on_the_results": {"notes": ["DFT reaches this structure both by itself and after a learned potential has taken the relaxation's first steps. No distortion of lower symmetry was looked for, except any that an order of spins or orbitals brings, so the crystal may be unstable against one.", "The crystal's relaxation began in space group P-1 with 8 atoms in the primitive cell, and ended within 0.03 Å of the higher symmetry of space group R-3.", "Through its 6 F, Ag shares corners with 6 Cu. Through its 6 F, Cu shares corners with 6 Ag.", "The band gap runs from the top of the valence bands at the zone-boundary point k = (0.5, 0, 0.5) in the spin of the positive moments to the bottom of the conduction bands at a point near k = (0.12, 0.21, 0.91) in the other. The least direct gap within one spin lies at the zone-boundary point k = (0.5, 0, 0.5). Here k is in the reciprocal axes of the conventional cell.", "Without a U, the gap in r²SCAN of a compound with moments on an open d shell can be several times too narrow."]}, "run_times": {"relaxation_and_ground_state": ["The learned potential PET-MAD, first guess at the structure, which DFT may not use (8 atoms): 12 s on 4 vCPUs (AMD EPYC).", "r²SCAN single point, 2 runs (8 atoms, spin-polarised): 32 s (100 k-points) and 43 s (5×5×5 k-mesh) on 4 vCPUs (AMD EPYC).", "r²SCAN single point (32 atoms, 32 k-points, spin-polarised, light settings): 43 s on 16 vCPUs (AMD EPYC).", "r²SCAN relaxation, 5 runs (spin-polarised): from 6 s (8 atoms, 60 k-points, 2 steps) to 26 s (16 atoms, 108 k-points, 6 steps) on 16 vCPUs (AMD EPYC), summing to 68 s.", "r²SCAN single point, 7 runs: from 5 s (8 atoms, 98 k-points, light settings) to 15 s (8 atoms, 432 k-points, spin-polarised) on 4 vCPUs (AMD EPYC), summing to 57 s.", "r²SCAN single point, 5 runs (spin-polarised): from 6 s (16 atoms, 54 k-points, light settings) to 28 s (16 atoms, 224 k-points) on 16 vCPUs (AMD EPYC), summing to 64 s.", "r²SCAN single point with band energies (8 atoms, 432 k-points, bands at 93 k-points, spin-polarised): 7 s on 16 vCPUs (AMD EPYC).", "r²SCAN single point with band energies, 2 runs (8 atoms, 432 k-points, spin-polarised): 11 s (bands at 26 k-points) and 12 s (bands at 15 k-points) on 4 vCPUs (AMD EPYC).", "Together these used 60 vCPU-minutes."]}}